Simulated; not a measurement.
{"series": "Core levels after adsorption of AlMe2Cl on hydroxylated crystalline oxides", "what_changes": "the oxide", "about": "These values are gathered from the members' own records, and the series may have further members that aren't given here. A pair of members is compared in the methods that have both. The methods disagree on it if two put it in opposite orders, each by more than any stated margin, and it's otherwise too close to tell if one is within that margin. Signs are counted likewise. A percentage is null where the mean size is within the margin. Agreement between methods doesn't show that they're right.", "quantities": [{"quantity": "Al 2p3/2 binding energy from the clean face's vacuum level, in eV", "methods_and_checks": ["Plane-wave PAW DFT in VASP 6.6.1, as the difference of total energies with and without a core hole, corrected on a surface for the hole's periodic images. Each functional takes the same structure, which r²SCAN+rVV10 in our DFT code relaxed, mostly from a learned potential's proposal. Each element's binding energies are tied to one measured line, so the functionals' agreement on their size shows little, and it's their changes between members that test them. The runs have a frozen core, and on our test molecules r²SCAN's 2p shifts of Al, Si, P and S were on average 6 to 7% larger than all-electron PySCF's, by up to 0.6 eV, and some metals' were off by as large a share or more. A small shift whose initial- and final-state parts nearly cancel can be off by a larger one. A member with unlike atoms of an element gives the sort that its note names. Unless the quantity names an element, that atom can be of another element from one member to the next, as the one that binds comes first. Outside metals each face has its own zero, its vacuum level, so a change of binding energy between faces includes that of their potentials, and spectra wouldn't show it as it stands. Members can differ in their site and coverage, and their own records have the known errors."], "members": [{"member": "hydroxylated MgO(111), with 13.1 bridging OH per nm²", "note": "2p3/2 of Al in AlMe2Cl, bonded to 2 C and Cl, and to O of the surface; its sort is unchecked against measurements", "r²SCAN": 76.5, "HSE06": 76.41, "PBEsol": 76.39}, {"member": "hydroxylated α-Al₂O₃(0001), with 15.3 bridging OH per nm²", "note": "2p3/2 of Al in AlMe2Cl, bonded to 2 C and Cl, and to O of the surface; its sort is unchecked against measurements", "r²SCAN": 77.55, "HSE06": 77.47, "PBEsol": 77.43}, {"member": "α-cristobalite SiO₂(101) with 4.9 single silanols per nm²", "note": "2p3/2 of Al in AlMe2Cl, bonded to 2 C and Cl, and to O of the surface; its sort is unchecked against measurements", "r²SCAN": 79.24, "HSE06": 79.2, "PBEsol": 79.12}, {"member": "hydroxylated anatase TiO₂(001), with 4.7 terminal OH per nm²", "note": "2p3/2 of Al in AlMe2Cl, bonded to 2 C and Cl, and to O of the surface; its sort is unchecked against measurements", "r²SCAN": 78.34, "HSE06": 78.3, "PBEsol": 78.22}, {"member": "hydroxylated monoclinic ZrO₂(-111), with 4.5 bridging OH per nm²", "note": "2p3/2 of Al in AlMe2Cl, bonded to 2 C and Cl, and to 2 O of the surface; its own record has a doubt; its sort is unchecked against measurements", "r²SCAN": 77.74, "HSE06": 77.7, "PBEsol": 77.61}, {"member": "hydroxylated monoclinic HfO₂(-111), with 2.3 terminal OH and 2.3 bridging OH per nm²", "note": "2p3/2 of Al in AlMe2Cl, bonded to 2 C and Cl, and to O of the surface; its sort is unchecked against measurements", "r²SCAN": 78.14, "HSE06": 78.1, "PBEsol": 77.99}], "agreement": {"margin": 0.1, "all methods": {"on_each_member's_sign": {"agree": 6, "disagree": 0}, "on_each_pair's_order": {"agree": 15, "disagree": 0}}, "HSE06 against r²SCAN": {"on_each_member's_sign": {"agree": 6, "disagree": 0}, "on_each_pair's_order": {"agree": 15, "disagree": 0}, "mean_difference": -0.055, "mean_absolute_difference_as_percent_of_the_mean_size": 0.1, "mean_absolute_difference_in_changes_between_members_as_percent_of_their_mean_size": 2.2}, "PBEsol against r²SCAN": {"on_each_member's_sign": {"agree": 6, "disagree": 0}, "on_each_pair's_order": {"agree": 15, "disagree": 0}, "mean_difference": -0.125, "mean_absolute_difference_as_percent_of_the_mean_size": 0.2, "mean_absolute_difference_in_changes_between_members_as_percent_of_their_mean_size": 1.4}}}, {"quantity": "shift from free AlMe2Cl's Al bonded to 2 C and Cl, in eV", "methods_and_checks": ["Plane-wave PAW DFT in VASP 6.6.1, as the difference of total energies with and without a core hole, corrected on a surface for the hole's periodic images. Each functional takes the same structure, which r²SCAN+rVV10 in our DFT code relaxed, mostly from a learned potential's proposal. Each element's binding energies are tied to one measured line, so the functionals' agreement on their size shows little, and it's their changes between members that test them. The runs have a frozen core, and on our test molecules r²SCAN's 2p shifts of Al, Si, P and S were on average 6 to 7% larger than all-electron PySCF's, by up to 0.6 eV, and some metals' were off by as large a share or more. A small shift whose initial- and final-state parts nearly cancel can be off by a larger one. A member with unlike atoms of an element gives the sort that its note names. Unless the quantity names an element, that atom can be of another element from one member to the next, as the one that binds comes first. Outside metals each face has its own zero, its vacuum level, so a change of binding energy between faces includes that of their potentials, and spectra wouldn't show it as it stands. Members can differ in their site and coverage, and their own records have the known errors."], "members": [{"member": "hydroxylated MgO(111), with 13.1 bridging OH per nm²", "note": "2p3/2 of Al in AlMe2Cl, bonded to 2 C and Cl, and to O of the surface; counted from free AlMe2Cl's Al bonded to 2 C and Cl; its sort is unchecked against measurements", "r²SCAN": -3.95, "HSE06": -4.03, "PBEsol": -3.98}, {"member": "hydroxylated α-Al₂O₃(0001), with 15.3 bridging OH per nm²", "note": "2p3/2 of Al in AlMe2Cl, bonded to 2 C and Cl, and to O of the surface; counted from free AlMe2Cl's Al bonded to 2 C and Cl; its sort is unchecked against measurements", "r²SCAN": -2.91, "HSE06": -2.96, "PBEsol": -2.94}, {"member": "α-cristobalite SiO₂(101) with 4.9 single silanols per nm²", "note": "2p3/2 of Al in AlMe2Cl, bonded to 2 C and Cl, and to O of the surface; counted from free AlMe2Cl's Al bonded to 2 C and Cl; its sort is unchecked against measurements", "r²SCAN": -1.21, "HSE06": -1.24, "PBEsol": -1.25}, {"member": "hydroxylated anatase TiO₂(001), with 4.7 terminal OH per nm²", "note": "2p3/2 of Al in AlMe2Cl, bonded to 2 C and Cl, and to O of the surface; counted from free AlMe2Cl's Al bonded to 2 C and Cl; its sort is unchecked against measurements", "r²SCAN": -2.12, "HSE06": -2.13, "PBEsol": -2.15}, {"member": "hydroxylated monoclinic ZrO₂(-111), with 4.5 bridging OH per nm²", "note": "2p3/2 of Al in AlMe2Cl, bonded to 2 C and Cl, and to 2 O of the surface; counted from free AlMe2Cl's Al bonded to 2 C and Cl; its own record has a doubt; its sort is unchecked against measurements", "r²SCAN": -2.71, "HSE06": -2.73, "PBEsol": -2.76}, {"member": "hydroxylated monoclinic HfO₂(-111), with 2.3 terminal OH and 2.3 bridging OH per nm²", "note": "2p3/2 of Al in AlMe2Cl, bonded to 2 C and Cl, and to O of the surface; counted from free AlMe2Cl's Al bonded to 2 C and Cl; its sort is unchecked against measurements", "r²SCAN": -2.31, "HSE06": -2.34, "PBEsol": -2.37}], "agreement": {"margin": 0.1, "all methods": {"on_each_member's_sign": {"agree": 6, "disagree": 0}, "on_each_pair's_order": {"agree": 15, "disagree": 0}}, "HSE06 against r²SCAN": {"on_each_member's_sign": {"agree": 6, "disagree": 0}, "on_each_pair's_order": {"agree": 15, "disagree": 0}, "mean_difference": -0.0367, "mean_absolute_difference_as_percent_of_the_mean_size": 1.4, "mean_absolute_difference_in_changes_between_members_as_percent_of_their_mean_size": 2.7}, "PBEsol against r²SCAN": {"on_each_member's_sign": {"agree": 6, "disagree": 0}, "on_each_pair's_order": {"agree": 15, "disagree": 0}, "mean_difference": -0.04, "mean_absolute_difference_as_percent_of_the_mean_size": 1.6, "mean_absolute_difference_in_changes_between_members_as_percent_of_their_mean_size": 1.3}}}, {"quantity": "Cl 2p3/2 binding energy from the clean face's vacuum level, in eV", "methods_and_checks": ["Plane-wave PAW DFT in VASP 6.6.1, as the difference of total energies with and without a core hole, corrected on a surface for the hole's periodic images. Each functional takes the same structure, which r²SCAN+rVV10 in our DFT code relaxed, mostly from a learned potential's proposal. Each element's binding energies are tied to one measured line, so the functionals' agreement on their size shows little, and it's their changes between members that test them. The runs have a frozen core, and on our test molecules r²SCAN's 2p shifts of Al, Si, P and S were on average 6 to 7% larger than all-electron PySCF's, by up to 0.6 eV, and some metals' were off by as large a share or more. A small shift whose initial- and final-state parts nearly cancel can be off by a larger one. A member with unlike atoms of an element gives the sort that its note names. Unless the quantity names an element, that atom can be of another element from one member to the next, as the one that binds comes first. Outside metals each face has its own zero, its vacuum level, so a change of binding energy between faces includes that of their potentials, and spectra wouldn't show it as it stands. Members can differ in their site and coverage, and their own records have the known errors."], "members": [{"member": "hydroxylated MgO(111), with 13.1 bridging OH per nm²", "note": "2p3/2 of Cl in AlMe2Cl, bonded to Al; its sort is unchecked against measurements", "r²SCAN": 201.8, "HSE06": 201.73, "PBEsol": 201.85}, {"member": "hydroxylated α-Al₂O₃(0001), with 15.3 bridging OH per nm²", "note": "2p3/2 of Cl in AlMe2Cl, bonded to Al; its sort is unchecked against measurements", "r²SCAN": 202.75, "HSE06": 202.69, "PBEsol": 202.8}, {"member": "α-cristobalite SiO₂(101) with 4.9 single silanols per nm²", "note": "2p3/2 of Cl in AlMe2Cl, bonded to Al; its sort is unchecked against measurements", "r²SCAN": 204.63, "HSE06": 204.6, "PBEsol": 204.65}, {"member": "hydroxylated anatase TiO₂(001), with 4.7 terminal OH per nm²", "note": "2p3/2 of Cl in AlMe2Cl, bonded to Al; its sort is unchecked against measurements", "r²SCAN": 203.76, "HSE06": 203.74, "PBEsol": 203.78}, {"member": "hydroxylated monoclinic ZrO₂(-111), with 4.5 bridging OH per nm²", "note": "2p3/2 of Cl in AlMe2Cl, bonded to Al, and to Zr of the surface; its own record has a doubt; its sort is unchecked against measurements", "r²SCAN": 202.7, "HSE06": 202.68, "PBEsol": 202.78}, {"member": "hydroxylated monoclinic HfO₂(-111), with 2.3 terminal OH and 2.3 bridging OH per nm²", "note": "2p3/2 of Cl in AlMe2Cl, bonded to Al, and to Hf of the surface; its sort is unchecked against measurements", "r²SCAN": 203.76, "HSE06": 203.74, "PBEsol": 203.73}], "agreement": {"margin": 0.1, "all methods": {"on_each_member's_sign": {"agree": 6, "disagree": 0}, "on_each_pair's_order": {"agree": 13, "disagree": 0, "too_close_to_tell": 2}}, "HSE06 against r²SCAN": {"on_each_member's_sign": {"agree": 6, "disagree": 0}, "on_each_pair's_order": {"agree": 13, "disagree": 0, "too_close_to_tell": 2}, "mean_difference": -0.0367, "mean_absolute_difference_as_percent_of_the_mean_size": 0.0, "mean_absolute_difference_in_changes_between_members_as_percent_of_their_mean_size": 2.1}, "PBEsol against r²SCAN": {"on_each_member's_sign": {"agree": 6, "disagree": 0}, "on_each_pair's_order": {"agree": 13, "disagree": 0, "too_close_to_tell": 2}, "mean_difference": 0.0317, "mean_absolute_difference_as_percent_of_the_mean_size": 0.0, "mean_absolute_difference_in_changes_between_members_as_percent_of_their_mean_size": 3.7}}}, {"quantity": "shift from free AlMe2Cl's Cl bonded to Al, in eV", "methods_and_checks": ["Plane-wave PAW DFT in VASP 6.6.1, as the difference of total energies with and without a core hole, corrected on a surface for the hole's periodic images. Each functional takes the same structure, which r²SCAN+rVV10 in our DFT code relaxed, mostly from a learned potential's proposal. Each element's binding energies are tied to one measured line, so the functionals' agreement on their size shows little, and it's their changes between members that test them. The runs have a frozen core, and on our test molecules r²SCAN's 2p shifts of Al, Si, P and S were on average 6 to 7% larger than all-electron PySCF's, by up to 0.6 eV, and some metals' were off by as large a share or more. A small shift whose initial- and final-state parts nearly cancel can be off by a larger one. A member with unlike atoms of an element gives the sort that its note names. Unless the quantity names an element, that atom can be of another element from one member to the next, as the one that binds comes first. Outside metals each face has its own zero, its vacuum level, so a change of binding energy between faces includes that of their potentials, and spectra wouldn't show it as it stands. Members can differ in their site and coverage, and their own records have the known errors."], "members": [{"member": "hydroxylated MgO(111), with 13.1 bridging OH per nm²", "note": "2p3/2 of Cl in AlMe2Cl, bonded to Al; counted from free AlMe2Cl's Cl bonded to Al; its sort is unchecked against measurements", "r²SCAN": -3.55, "HSE06": -3.6, "PBEsol": -3.52}, {"member": "hydroxylated α-Al₂O₃(0001), with 15.3 bridging OH per nm²", "note": "2p3/2 of Cl in AlMe2Cl, bonded to Al; counted from free AlMe2Cl's Cl bonded to Al; its sort is unchecked against measurements", "r²SCAN": -2.6, "HSE06": -2.64, "PBEsol": -2.57}, {"member": "α-cristobalite SiO₂(101) with 4.9 single silanols per nm²", "note": "2p3/2 of Cl in AlMe2Cl, bonded to Al; counted from free AlMe2Cl's Cl bonded to Al; its sort is unchecked against measurements", "r²SCAN": -0.72, "HSE06": -0.73, "PBEsol": -0.71}, {"member": "hydroxylated anatase TiO₂(001), with 4.7 terminal OH per nm²", "note": "2p3/2 of Cl in AlMe2Cl, bonded to Al; counted from free AlMe2Cl's Cl bonded to Al; its sort is unchecked against measurements", "r²SCAN": -1.59, "HSE06": -1.58, "PBEsol": -1.59}, {"member": "hydroxylated monoclinic ZrO₂(-111), with 4.5 bridging OH per nm²", "note": "2p3/2 of Cl in AlMe2Cl, bonded to Al, and to Zr of the surface; counted from free AlMe2Cl's Cl bonded to Al; its own record has a doubt; its sort is unchecked against measurements", "r²SCAN": -2.65, "HSE06": -2.64, "PBEsol": -2.58}, {"member": "hydroxylated monoclinic HfO₂(-111), with 2.3 terminal OH and 2.3 bridging OH per nm²", "note": "2p3/2 of Cl in AlMe2Cl, bonded to Al, and to Hf of the surface; counted from free AlMe2Cl's Cl bonded to Al; its sort is unchecked against measurements", "r²SCAN": -1.59, "HSE06": -1.59, "PBEsol": -1.63}], "agreement": {"margin": 0.1, "all methods": {"on_each_member's_sign": {"agree": 6, "disagree": 0}, "on_each_pair's_order": {"agree": 13, "disagree": 0, "too_close_to_tell": 2}}, "HSE06 against r²SCAN": {"on_each_member's_sign": {"agree": 6, "disagree": 0}, "on_each_pair's_order": {"agree": 13, "disagree": 0, "too_close_to_tell": 2}, "mean_difference": -0.0133, "mean_absolute_difference_as_percent_of_the_mean_size": 0.9, "mean_absolute_difference_in_changes_between_members_as_percent_of_their_mean_size": 2.5}, "PBEsol against r²SCAN": {"on_each_member's_sign": {"agree": 6, "disagree": 0}, "on_each_pair's_order": {"agree": 13, "disagree": 0, "too_close_to_tell": 2}, "mean_difference": 0.0167, "mean_absolute_difference_as_percent_of_the_mean_size": 1.4, "mean_absolute_difference_in_changes_between_members_as_percent_of_their_mean_size": 3.6}}}, {"quantity": "C 1s binding energy from the clean face's vacuum level, in eV", "methods_and_checks": ["Plane-wave PAW DFT in VASP 6.6.1, as the difference of total energies with and without a core hole, corrected on a surface for the hole's periodic images. Each functional takes the same structure, which r²SCAN+rVV10 in our DFT code relaxed, mostly from a learned potential's proposal. Each element's binding energies are tied to one measured line, so the functionals' agreement on their size shows little, and it's their changes between members that test them. The runs have a frozen core, and on our test molecules r²SCAN's 2p shifts of Al, Si, P and S were on average 6 to 7% larger than all-electron PySCF's, by up to 0.6 eV, and some metals' were off by as large a share or more. A small shift whose initial- and final-state parts nearly cancel can be off by a larger one. A member with unlike atoms of an element gives the sort that its note names. Unless the quantity names an element, that atom can be of another element from one member to the next, as the one that binds comes first. Outside metals each face has its own zero, its vacuum level, so a change of binding energy between faces includes that of their potentials, and spectra wouldn't show it as it stands. Members can differ in their site and coverage, and their own records have the known errors."], "members": [{"member": "hydroxylated MgO(111), with 13.1 bridging OH per nm²", "note": "1s of C in AlMe2Cl, bonded to 3 H and Al; its sort is unchecked against measurements", "r²SCAN": 286.54, "HSE06": 286.53, "PBEsol": 286.64}, {"member": "hydroxylated α-Al₂O₃(0001), with 15.3 bridging OH per nm²", "note": "1s of C in AlMe2Cl, bonded to 3 H and Al; its sort is unchecked against measurements", "r²SCAN": 287.38, "HSE06": 287.38, "PBEsol": 287.48}, {"member": "α-cristobalite SiO₂(101) with 4.9 single silanols per nm²", "note": "1s of C in AlMe2Cl, bonded to 3 H and Al; the mean of 1 at 288.76 and 1 at 289.00 in r²SCAN; its sort is unchecked against measurements", "r²SCAN": 288.88, "HSE06": 288.92, "PBEsol": 288.97}, {"member": "hydroxylated anatase TiO₂(001), with 4.7 terminal OH per nm²", "note": "1s of C in AlMe2Cl, bonded to 3 H and Al; its sort is unchecked against measurements", "r²SCAN": 288.35, "HSE06": 288.39, "PBEsol": 288.45}, {"member": "hydroxylated monoclinic ZrO₂(-111), with 4.5 bridging OH per nm²", "note": "1s of C in AlMe2Cl, bonded to 3 H and Al; the mean of 1 at 287.80 and 1 at 288.02 in r²SCAN; its own record has a doubt; its sort is unchecked against measurements", "r²SCAN": 287.91, "HSE06": 287.96, "PBEsol": 288.0}, {"member": "hydroxylated monoclinic HfO₂(-111), with 2.3 terminal OH and 2.3 bridging OH per nm²", "note": "1s of C in AlMe2Cl, bonded to 3 H and Al; the mean of 1 at 288.11 and 1 at 288.33 in r²SCAN; its sort is unchecked against measurements", "r²SCAN": 288.22, "HSE06": 288.27, "PBEsol": 288.28}], "agreement": {"margin": 0.1, "all methods": {"on_each_member's_sign": {"agree": 6, "disagree": 0}, "on_each_pair's_order": {"agree": 15, "disagree": 0}}, "HSE06 against r²SCAN": {"on_each_member's_sign": {"agree": 6, "disagree": 0}, "on_each_pair's_order": {"agree": 15, "disagree": 0}, "mean_difference": 0.0283, "mean_absolute_difference_as_percent_of_the_mean_size": 0.0, "mean_absolute_difference_in_changes_between_members_as_percent_of_their_mean_size": 3.0}, "PBEsol against r²SCAN": {"on_each_member's_sign": {"agree": 6, "disagree": 0}, "on_each_pair's_order": {"agree": 15, "disagree": 0}, "mean_difference": 0.09, "mean_absolute_difference_as_percent_of_the_mean_size": 0.0, "mean_absolute_difference_in_changes_between_members_as_percent_of_their_mean_size": 1.6}}}, {"quantity": "shift from free AlMe2Cl's C bonded to 3 H and Al, in eV", "methods_and_checks": ["Plane-wave PAW DFT in VASP 6.6.1, as the difference of total energies with and without a core hole, corrected on a surface for the hole's periodic images. Each functional takes the same structure, which r²SCAN+rVV10 in our DFT code relaxed, mostly from a learned potential's proposal. Each element's binding energies are tied to one measured line, so the functionals' agreement on their size shows little, and it's their changes between members that test them. The runs have a frozen core, and on our test molecules r²SCAN's 2p shifts of Al, Si, P and S were on average 6 to 7% larger than all-electron PySCF's, by up to 0.6 eV, and some metals' were off by as large a share or more. A small shift whose initial- and final-state parts nearly cancel can be off by a larger one. A member with unlike atoms of an element gives the sort that its note names. Unless the quantity names an element, that atom can be of another element from one member to the next, as the one that binds comes first. Outside metals each face has its own zero, its vacuum level, so a change of binding energy between faces includes that of their potentials, and spectra wouldn't show it as it stands. Members can differ in their site and coverage, and their own records have the known errors."], "members": [{"member": "hydroxylated MgO(111), with 13.1 bridging OH per nm²", "note": "1s of C in AlMe2Cl, bonded to 3 H and Al; counted from free AlMe2Cl's C bonded to 3 H and Al; its sort is unchecked against measurements", "r²SCAN": -3.37, "HSE06": -3.41, "PBEsol": -3.35}, {"member": "hydroxylated α-Al₂O₃(0001), with 15.3 bridging OH per nm²", "note": "1s of C in AlMe2Cl, bonded to 3 H and Al; counted from free AlMe2Cl's C bonded to 3 H and Al; its sort is unchecked against measurements", "r²SCAN": -2.53, "HSE06": -2.56, "PBEsol": -2.51}, {"member": "α-cristobalite SiO₂(101) with 4.9 single silanols per nm²", "note": "1s of C in AlMe2Cl, bonded to 3 H and Al; the mean of 1 at -1.14 and 1 at -0.91 in r²SCAN; counted from free AlMe2Cl's C bonded to 3 H and Al; its sort is unchecked against measurements", "r²SCAN": -1.02, "HSE06": -1.03, "PBEsol": -1.03}, {"member": "hydroxylated anatase TiO₂(001), with 4.7 terminal OH per nm²", "note": "1s of C in AlMe2Cl, bonded to 3 H and Al; counted from free AlMe2Cl's C bonded to 3 H and Al; its sort is unchecked against measurements", "r²SCAN": -1.56, "HSE06": -1.55, "PBEsol": -1.54}, {"member": "hydroxylated monoclinic ZrO₂(-111), with 4.5 bridging OH per nm²", "note": "1s of C in AlMe2Cl, bonded to 3 H and Al; the mean of 1 at -2.11 and 1 at -1.89 in r²SCAN; counted from free AlMe2Cl's C bonded to 3 H and Al; its own record has a doubt; its sort is unchecked against measurements", "r²SCAN": -2.0, "HSE06": -1.98, "PBEsol": -1.99}, {"member": "hydroxylated monoclinic HfO₂(-111), with 2.3 terminal OH and 2.3 bridging OH per nm²", "note": "1s of C in AlMe2Cl, bonded to 3 H and Al; the mean of 1 at -1.80 and 1 at -1.58 in r²SCAN; counted from free AlMe2Cl's C bonded to 3 H and Al; its sort is unchecked against measurements", "r²SCAN": -1.69, "HSE06": -1.67, "PBEsol": -1.72}], "agreement": {"margin": 0.1, "all methods": {"on_each_member's_sign": {"agree": 6, "disagree": 0}, "on_each_pair's_order": {"agree": 15, "disagree": 0}}, "HSE06 against r²SCAN": {"on_each_member's_sign": {"agree": 6, "disagree": 0}, "on_each_pair's_order": {"agree": 15, "disagree": 0}, "mean_difference": -0.005, "mean_absolute_difference_as_percent_of_the_mean_size": 1.1, "mean_absolute_difference_in_changes_between_members_as_percent_of_their_mean_size": 3.1}, "PBEsol against r²SCAN": {"on_each_member's_sign": {"agree": 6, "disagree": 0}, "on_each_pair's_order": {"agree": 15, "disagree": 0}, "mean_difference": 0.005, "mean_absolute_difference_as_percent_of_the_mean_size": 0.9, "mean_absolute_difference_in_changes_between_members_as_percent_of_their_mean_size": 2.3}}}, {"quantity": "shift from the substrate's own line, of a surface atom that the species has changed, in eV", "methods_and_checks": ["Plane-wave PAW DFT in VASP 6.6.1, as the difference of total energies with and without a core hole, corrected on a surface for the hole's periodic images. Each functional takes the same structure, which r²SCAN+rVV10 in our DFT code relaxed, mostly from a learned potential's proposal. Each element's binding energies are tied to one measured line, so the functionals' agreement on their size shows little, and it's their changes between members that test them. The runs have a frozen core, and on our test molecules r²SCAN's 2p shifts of Al, Si, P and S were on average 6 to 7% larger than all-electron PySCF's, by up to 0.6 eV, and some metals' were off by as large a share or more. A small shift whose initial- and final-state parts nearly cancel can be off by a larger one. A member with unlike atoms of an element gives the sort that its note names. Unless the quantity names an element, that atom can be of another element from one member to the next, as the one that binds comes first. Outside metals each face has its own zero, its vacuum level, so a change of binding energy between faces includes that of their potentials, and spectra wouldn't show it as it stands. Members can differ in their site and coverage, and their own records have the known errors."], "members": [{"member": "hydroxylated MgO(111), with 13.1 bridging OH per nm²", "note": "1s of surface O bonded to H and 3 Mg, and to Al of the species; its sort is unchecked against measurements", "r²SCAN": 2.82, "HSE06": 2.85, "PBEsol": 2.6}, {"member": "hydroxylated α-Al₂O₃(0001), with 15.3 bridging OH per nm²", "note": "1s of surface O bonded to H and 2 Al, and to Al of the species; its sort is unchecked against measurements", "r²SCAN": 2.23, "HSE06": 2.23, "PBEsol": 2.06}, {"member": "α-cristobalite SiO₂(101) with 4.9 single silanols per nm²", "note": "1s of surface O bonded to H and Si, and to Al of the species; its sort is unchecked against measurements", "r²SCAN": 1.65, "HSE06": 1.65, "PBEsol": 1.56}, {"member": "hydroxylated anatase TiO₂(001), with 4.7 terminal OH per nm²", "note": "1s of surface O bonded to H and Ti, and to Al of the species; its sort is unchecked against measurements", "r²SCAN": 1.37, "HSE06": 1.3, "PBEsol": 1.29}, {"member": "hydroxylated monoclinic ZrO₂(-111), with 4.5 bridging OH per nm²", "note": "3d5/2 of surface Zr bonded to 6 O, and to Cl of the species; its own record has a doubt; its sort is unchecked against measurements", "r²SCAN": 0.13, "HSE06": 0.14, "PBEsol": 0.13}, {"member": "hydroxylated monoclinic HfO₂(-111), with 2.3 terminal OH and 2.3 bridging OH per nm²", "note": "4f7/2 of surface Hf bonded to 6 O, and to Cl of the species; its sort is unchecked against measurements", "r²SCAN": 0.12, "HSE06": 0.14, "PBEsol": 0.1}], "agreement": {"margin": 0.1, "all methods": {"on_each_member's_sign": {"agree": 5, "disagree": 0, "too_close_to_tell": 1}, "on_each_pair's_order": {"agree": 14, "disagree": 0, "too_close_to_tell": 1}}, "HSE06 against r²SCAN": {"on_each_member's_sign": {"agree": 6, "disagree": 0}, "on_each_pair's_order": {"agree": 14, "disagree": 0, "too_close_to_tell": 1}, "mean_difference": -0.00167, "mean_absolute_difference_as_percent_of_the_mean_size": 1.6, "mean_absolute_difference_in_changes_between_members_as_percent_of_their_mean_size": 2.8}, "PBEsol against r²SCAN": {"on_each_member's_sign": {"agree": 5, "disagree": 0, "too_close_to_tell": 1}, "on_each_pair's_order": {"agree": 14, "disagree": 0, "too_close_to_tell": 1}, "mean_difference": -0.0967, "mean_absolute_difference_as_percent_of_the_mean_size": 7.0, "mean_absolute_difference_in_changes_between_members_as_percent_of_their_mean_size": 7.8}}}]}